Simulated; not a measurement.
{"formula": "SrPt2Al4", "space_group": "Pnma", "property": "electric field gradients and quadrupole couplings", "method": {"name": "r²SCAN", "program": "dft", "known_error": "These runs use's own PAW data, which differ from the ground state's."}, "notes": ["The gradients are for atoms at rest. Vzz is the tensor's principal value of largest size. A coupling is the size of eQVzz/h, for the isotope's tabulated quadrupole moment Q (Stone, IAEA, INDC(NDS)-0833, 2021). A site's number counts its element's sites in the structure's order.", "Spin–orbit coupling is left out, which can move the gradients at and beside Pt. In our tests it moved some heavy elements' by next to nothing, and Bi's in Bi₂Se₃ by over half."], "caution": "Some of these results are doubtful; see the notes after them.", "structure": {"cell": {"a": 17.386, "b": 4.358, "c": 6.743}, "sites": [["Sr", "4c", 0.1387, 0.25, 0.0165], ["Pt", "4c", 0.2157, 0.25, 0.5307], ["Pt", "4c", 0.4644, 0.25, 0.7543], ["Al", "4c", 0.0709, 0.25, 0.4881], ["Al", "4c", 0.3045, 0.25, 0.2271], ["Al", "4c", 0.3142, 0.25, 0.8314], ["Al", "4c", 0.4663, 0.25, 0.3333]], "relaxed_in": "r²SCAN", "starting_structure": "a calculated one from the Alexandria database"}, "values": {"sites": {"Sr": {"Vzz_1e21_V_per_m2": 4.46, "asymmetry": 0.6, "isotope": "87Sr", "quadrupole_coupling_size_MHz": 32.9, "highest_NQR_line_MHz": 5.32}, "Pt1": {"Vzz_1e21_V_per_m2": -10.5, "asymmetry": 0.15, "Vzz_axis": "along b"}, "Pt2": {"Vzz_1e21_V_per_m2": 16.0, "asymmetry": 0.29, "Vzz_axis": "along c (towards a neighbouring Al)"}, "Al1": {"Vzz_1e21_V_per_m2": -2.12, "asymmetry": 0.94, "isotope": "27Al", "quadrupole_coupling_size_MHz": 7.53, "highest_NQR_line_MHz": 2.01}, "Al2": {"Vzz_1e21_V_per_m2": 1.61, "asymmetry": 0.37, "isotope": "27Al", "quadrupole_coupling_size_MHz": 5.7, "highest_NQR_line_MHz": 1.67}, "Al3": {"Vzz_1e21_V_per_m2": 0.91, "asymmetry": 0.86, "isotope": "27Al", "quadrupole_coupling_size_MHz": 3.22, "highest_NQR_line_MHz": 0.872}, "Al4": {"Vzz_1e21_V_per_m2": 3.23, "asymmetry": 0.09, "isotope": "27Al", "quadrupole_coupling_size_MHz": 11.5, "highest_NQR_line_MHz": 3.43}}}, "ground_state": {"method": "r²SCAN", "program": "dft", "energy_above_hull_meV_per_atom": 106, "magnetic_order": "none"}, "notes_on_the_results": {"notes": ["At Pt1, a coarser mesh of k-points changes the gradient by 9%.", "At Pt2, a coarser mesh of k-points changes the gradient by 10%.", "By Löwdin's projections in the DFT code, Pt1's d orbitals hold 9.02 electrons, and dxy + dx²−y² − (dxz + dyz)/2 − dz² is +0.04, with z along the axis of Vzz; Pt2's d orbitals hold 9.05 electrons, and dxy + dx²−y² − (dxz + dyz)/2 − dz² is −0.05, with z along the axis of Vzz. These counts move charge from anions to cations, so they compare only between sites with like neighbours, and to about 0.03 electron. A positive imbalance makes Vzz more positive, but uneven p orbitals, which aren't counted, often outweigh it.", "The gradient at Pt1 and Pt2 is what is left of large parts that cancel.", "At Sr, Al1, Al2, Al3 and Al4, a coarser mesh of k-points may change the gradient by up to a quarter, or by 0.04 × 10²¹ V/m² where it is small.", "We haven't compared a gradient at Pt1 and Pt2 with measurement, so the known error doesn't cover it.", "Where the asymmetry is near 1, Vzz's sign and axis say little.", "The remaining notes are on the crystal's structure and ground state.", "Started from a learned potential's guess instead, DFT relaxes the crystal into another form, with space group Pnma and 19.15 Å³ per atom, which is 87 meV per atom lower, and which the energy above the hull doesn't count."]}, "run_times": {"this_property": ["r²SCAN single point with electric field gradients (28 atoms, 192 k-points): 82 s on 4 vCPUs (Intel Xeon).", "r²SCAN single point with electric field gradients on a coarser k-mesh as a check (28 atoms, 100 k-points): 1.7 min on 4 vCPUs (Intel Xeon).", "r²SCAN single point (28 atoms, 160 k-points): 37 s on 16 vCPUs (Intel Xeon).", "Together these used 22 vCPU-minutes."]}}